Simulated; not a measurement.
{"step": "O2* → 2 O*", "covered_by": "Me-amd*, 4 in the cell, or 2.4 a nm²", "abbreviations": {"Me-amd": "N,N'-dimethylacetamidinate, C4H9N2"}, "face": "Ru(10-15)", "about": "Part of a network of reactions for the thermal atomic layer deposition of Ru on itself. The slab was cut from the crystal at rev-vdW-DF2's lattice (a = 2.711, c = 4.276 Å), and is 7.2 Å thick, with its lowest 50% of atoms held. It has narrow (0001) terraces, between steps of both close-packed sorts. In rev-vdW-DF2's tests of this slab with Cl, CO and an adatom, a finer k-mesh than the energies' moved an energy of adsorption by up to 0.01 eV (0.6%), a wider cell (where the site was the same) by 0.01 eV (0.6%), and more held layers by 0.13 eV (7.0%), where the percentages are of those energies' mean size.", "method": "Plane-wave PAW DFT in our DFT code. rev-vdW-DF2 made the structures and vibrations, from starts that learned potentials proposed, and r²SCAN+rVV10, optB88-vdW and RPBE are single points on those structures. optB88-vdW is close kin to rev-vdW-DF2, so their agreement shows little. RPBE has no dispersion, so it binds large fragments too weakly, to the slab and to each other. A star marks what is adsorbed. Energies are electronic, with no zero-point energy unless they say so. PET-MAD ran with D3 dispersion. The slab is Ru100, with its lowest 50 atoms held, in a cell of 1.69 nm² by 25 Å, with a dipole correction. Its k-mesh is 2×2 shifted for structures and 2×2 shifted for energies, which are extrapolated from a Gaussian smearing of 0.2 eV. Each energy had a search for lower electronic states. rev-vdW-DF2's also tested for a magnet, and the other methods have spin only where it found one. In a bond or a structure the slab's atoms are marked (s) and the layer's (l), and z is from the slab's highest atom under the layer alone. Atoms count as bonded within 1.22 times the sum of their covalent radii plus 0.1 Å, and hollows of different stacking aren't told apart. Wavenumbers are with the slab held still, so by the reduced mass the stretch of a bond to one of its atoms is too low, by up to about half where that atom is much the lighter. The layer is held still too, so the stretch of a heavy atom's bond to one of its light atoms can be several times too low. The layer's copies are spectators, and whatever the equation names is added to them. Every structure has that same count, which stay whole on the slab but are arranged anew, and its energy is taken against the layer alone, as its own search arranged it, which needn't be the lowest way. What is added can squeeze the spectators into the rest of a small cell, which can cost more than on a wide face at this coverage. Only a metal atom that is added, bare or in a complex, may bond to spectators, and not if one of its ligands is their like. Any other bond to one counts as another species, and so as another step. Whether such a layer would form, or last at a process's temperature, isn't tested here. Each reactant and product is at its lowest found, in a cell of its own with the whole layer. But O2* was sought by landing the free molecule, so a lower form may lie behind a barrier. A path may pass through such a form, and the values still count from the given one.", "the_layer_alone_in_rev-vdW-DF2": {"copies_by_their_bonds": {"N to 1 Ru (×2)": 4}}, "search": "The learned potential PET-MAD began 18 scans and 40 guesses with the bonds half made, tried tops in 64 further arrangements of the spectators, and refined the lowest. DFT tried 3 of its lowest paths, and a lower one may exist. Moves between sites, of the spectators too, are taken to be faster than the step.", "known_errors": ["Against 15 barriers of small molecules on Ru, Rh, Ir and NiAl, derived from measurements (three are those of functionals that match molecular beams, one of them RPBE), the mean absolute error was 0.41 eV (46% of the mean size) in rev-vdW-DF2, 0.50 (55%) in r²SCAN+rVV10, 0.35 (39%) in optB88-vdW and 0.16 (18%) in RPBE. On average rev-vdW-DF2 put the 7 from the gas 0.56 eV (77%) too low, the 5 splittings on the surface 0.29 eV (31%) too low and the 3 recombinations 0.28 eV (22%) too high. In rev-vdW-DF2, 29 differences between them of over 0.2 eV (0.87 on average) were 58% off, and 86% had the right sign. So rev-vdW-DF2 missed our pass mark (0.2 eV and 25%, with differences under 50% off and 85% right in sign). RPBE met it. Trends between faces are barely tested. No measured case had a halogen, a precursor or a large ligand, or was on Mo or a silicide.", "That check is of clean faces. Among spectators only two values were checked, water's binding among O on Ru and CO's barrier to burning among O on Rh (with 0.44 of a layer, against the measured 0.5), and the mean absolute error was 0.18 eV (20% of the mean size) in rev-vdW-DF2, 0.33 (37%) in r²SCAN+rVV10, 0.18 (21%) in optB88-vdW and 0.27 (30%) in RPBE. These are too few for a pass.", "A lower arrangement may exist. A fragment that is no step's reactant has seldom had such a start.", "Of 161 random states and tops on covered faces, a search twice as long from another seed found one lower by over 0.1 eV for 29 (18%), by 1.12 eV at most, and only a higher one for 25. It found one for 1 of the 2 that had none.", "In 14 random cases with no spin in the narrower cells, VASP's r²SCAN+rVV10 gave the saddles' heights over their two ends within 0.008 eV of this program's on average (1.0% of their mean size), and 0.04 eV at worst."], "outcome": "The top is a saddle that was converged on DFT's forces, with a negative curvature along its mode. DFT relaxations from its two sides gave the structures before and after it. Those could stop at 0.05 eV/Å, so either may be a shelf and no true minimum.", "top_above_the_reactants_eV": {"covered": {"rev-vdW-DF2": 0.01, "r²SCAN+rVV10": 0.03, "optB88-vdW": 0.0, "RPBE": 0.01, "range": "0.03 eV, of values near zero (0.03 eV without RPBE)"}, "clean": {"rev-vdW-DF2": 0.0, "r²SCAN+rVV10": 0.02, "optB88-vdW": 0.0, "RPBE": 0.0}}, "top_above_the_free_molecule_eV": {"covered": {"rev-vdW-DF2": -2.45, "r²SCAN+rVV10": -2.48, "optB88-vdW": -2.37, "RPBE": -0.77, "range": "1.71 eV, 85% of their mean size (0.11 eV without RPBE)", "signs": "agree"}, "clean": {"rev-vdW-DF2": -2.82, "r²SCAN+rVV10": -2.77, "optB88-vdW": -2.86, "RPBE": -2.23}}, "top_above_the_products_eV": {"covered": {"rev-vdW-DF2": 3.5, "r²SCAN+rVV10": 3.82, "optB88-vdW": 3.55, "RPBE": 3.38, "range": "0.44 eV, 12% of their mean size (0.32 eV without RPBE)"}, "clean": {"rev-vdW-DF2": 3.58, "r²SCAN+rVV10": 3.85, "optB88-vdW": 3.56, "RPBE": 3.42}}, "reaction_energy_eV": {"covered": {"rev-vdW-DF2": -3.49, "r²SCAN+rVV10": -3.79, "optB88-vdW": -3.55, "RPBE": -3.36, "range": "0.43 eV, 12% of their mean size (0.30 eV without RPBE)", "signs": "agree"}, "clean": {"rev-vdW-DF2": -3.57, "r²SCAN+rVV10": -3.83, "optB88-vdW": -3.57, "RPBE": -3.41}}, "rise_of_the_top_from_the_clean_face_eV": {"rev-vdW-DF2": 0.37, "r²SCAN+rVV10": 0.3, "optB88-vdW": 0.5, "RPBE": 1.45, "range": "1.15 eV, 176% of their mean size (0.20 eV without RPBE)", "signs": "agree"}, "rates": {"about": "By transition-state theory, at kT/h over the highest in free energy of the top and the two sides, with no tunnelling, diffusion or count of equivalent paths. Where two fragments meet, a constant is per site, and is to be multiplied by both coverages. The adsorbate's atoms vibrate harmonically on a rigid slab, with imaginary modes and those under 50 cm⁻¹ raised to that, which understates the entropy of what is loosely bound. They leave out the layer's own vibrations and the entropy of its arrangements.", "°C": [200, 300, 400], "forward": {"rev-vdW-DF2_zero_point_change_to_the_top_eV": -0.03, "rev-vdW-DF2_prefactor_over_the_top_at_300_°C_per_s": "7.7e+12", "log10_rate_constant_per_s": {"rev-vdW-DF2": [13.0, 13.0, 13.0], "r²SCAN+rVV10": [12.8, 12.8, 12.9], "optB88-vdW": [13.0, 13.1, 13.1], "RPBE": [13.0, 13.0, 13.0], "range": [0.2, 0.3, 0.2], "range_without_RPBE": [0.2, 0.3, 0.2]}}, "backward": {"rev-vdW-DF2_zero_point_change_to_the_top_eV": -0.04, "rev-vdW-DF2_prefactor_over_the_top_at_300_°C_per_s": "1.8e+13", "log10_rate_constant_per_s": {"rev-vdW-DF2": [-23.6, -17.1, -12.6], "r²SCAN+rVV10": [-27.1, -20.0, -15.0], "optB88-vdW": [-24.3, -17.6, -12.9], "RPBE": [-22.3, -16.1, -11.7], "range": [4.8, 3.9, 3.3], "range_without_RPBE": [3.5, 2.9, 2.4]}}, "from_the_gas": {"about": "Of an ideal gas that is trapped at every collision, and then either leaves or takes this step, on 15 sites a nm². It assumes a free way to where the path begins, which may be a ready hole in the layer, so the real chance may be orders of magnitude lower.", "collisions_per_site_and_s_at_10_Pa": [14000.0, 13000.0, 12000.0], "log10_chance_per_collision_if_the_way_in_is_free": {"rev-vdW-DF2": [0.0, 0.0, 0.0], "r²SCAN+rVV10": [0.0, 0.0, 0.0], "optB88-vdW": [0.0, 0.0, 0.0], "RPBE": [0.0, 0.0, 0.0], "range": [0.0, 0.0, 0.0], "range_without_RPBE": [0.0, 0.0, 0.0]}}}, "in_rev-vdW-DF2": {"apart": {"O2*": "O to 1 Ru (×2)", "O*": "O to 2 Ru"}, "along_the_path": {"before": {"eV_against_the_top_on_the_structures_mesh": -0.01, "parting_O1–O2_Å": 1.46, "bonded": "O to 1 Ru (×2)"}, "top": {"eV_against_the_top_on_the_structures_mesh": 0.0, "parting_O1–O2_Å": 1.53, "bonded": "O to 1 Ru (×2)"}, "after": {"eV_against_the_top_on_the_structures_mesh": -2.46, "parting_O1–O2_Å": 2.92, "bonded": "O to 2 Ru (×2)"}}, "at_the_top": {"bonds_to_the_slab_Å": {"O1–Ru(s)": [1.9], "O2–Ru(s)": [1.9]}, "own_bonds_Å": {"O1–O2": 1.53}, "bader_charge_e": -0.96, "bader_charges_e": {"O1": -0.48, "O2": -0.48}, "work_function_eV": {"the_layer_alone": 2.95, "with_it": 3.07}, "wavenumbers_cm-1": "356i 92 201 230 513 546", "to_the_nearest_spectators_Å": ["O2–H(l) 2.59", "O1–C(l) 2.92", "O1–H(l) 4.17"], "structure_Å": "O1 0.00 0.00 1.63; O2 -0.71 1.36 1.63; Ru(s) 0.66 -0.30 -0.13; Ru(s) -0.52 2.01 -0.14; H(l) -2.88 2.57 2.40; C(l) 1.39 -2.30 2.78; H(l) 4.03 -0.10 2.69"}}, "notes": ["Some of the clean face's values are from a cell of another width."], "doubts": ["The barrier to getting through the layer from the gas has no estimate here, and may be what limits this step.", "Some of these results are doubtful; see the notes after them."], "notes_on_the_results": {"doubts": ["In rev-vdW-DF2 4 of 6 starts of O2* didn't stay as they were. The lowest of those became 2 O*, 2.53 eV below the given state, which may be short-lived.", "On PET-MAD 20 of 56 starts of O2* broke up, so it may split where it reaches the slab, as most of those starts put it in a ready hole in the layer. Its state is only the lowest that stayed whole.", "In rev-vdW-DF2 2 of 3 starts of O2* on the clean face didn't stay as they were. The lowest of those became 2 O*, 2.82 eV below the given state, which may be short-lived.", "On PET-MAD 13 of 40 starts of O2* on the clean face broke up, so it may split as it lands. Its state is only the lowest that stayed whole."]}, "run_times": ["a search for a fragment's layers with the learned potential PET-MAD (220 atoms): 7,335 s on 16 vCPUs (AMD EPYC).", "anneals by molecular dynamics, and relaxations with a learned potential, and not DFT (160 atoms): 135 s on one shared H100.", "relaxations with a learned potential, and not DFT (160 atoms): 3 s on one shared H100.", "rev-vdW-DF2 relaxation of a slab in our DFT code, 4 runs (160 atoms): 774 to 1,105 s each on 16 vCPUs (AMD EPYC).", "rev-vdW-DF2 single point on a slab in our DFT code, with a search for lower electronic states, 3 runs (160 to 162 atoms): 194 to 2,854 s each on 16 vCPUs (AMD EPYC, Intel Xeon).", "a search for a fragment's poses with the learned potential PET-MAD (102 atoms): 340 s on 16 vCPUs (AMD EPYC).", "a search for a step's saddles with the learned potential PET-MAD, 2 runs (102 to 162 atoms): 1,234 to 3,429 s each on 16 vCPUs (Intel Xeon).", "a search for a fragment's poses among spectators with the learned potential PET-MAD (162 atoms): 1,091 s on 16 vCPUs (AMD EPYC).", "rev-vdW-DF2 search for a saddle and its ends in our DFT code, with the learned potential PET-MAD choosing the steps (162 atoms): 2,153 s on 16 vCPUs (AMD EPYC).", "r²SCAN+rVV10 single point on a slab in our DFT code, with a search for lower electronic states, 2 runs (160 to 162 atoms): 316 to 375 s each on 16 vCPUs (AMD EPYC).", "optB88-vdW single point on a slab in our DFT code, with a search for lower electronic states, 2 runs (160 to 162 atoms): 80 to 92 s each on 16 vCPUs (AMD EPYC).", "RPBE single point on a slab in our DFT code, with a search for lower electronic states, 2 runs (160 to 162 atoms): 51 to 176 s each on 16 vCPUs (AMD EPYC, Intel Xeon).", "rev-vdW-DF2 force constants of an adsorbate by finite differences in our DFT code (162 atoms): 642 s on 16 vCPUs (Intel Xeon)."]}